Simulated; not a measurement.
{"step": "HCOOH* → HCO* + OH*", "covered_by": "C2H5*, 5 in the cell, or 4.9 a nm²", "face": "Ru(0001)", "about": "Part of a network of reactions for the thermal atomic layer deposition of Ru on itself. The slab was cut from the crystal at rev-vdW-DF2's lattice (a = 2.711, c = 4.276 Å), and is 6.4 Å thick, with its lowest 50% of atoms held. In rev-vdW-DF2's tests of this slab with Cl, CO and an adatom, a finer k-mesh than the energies' moved an energy of adsorption by up to 0.01 eV (0.5%), a wider cell (where the site was the same) by 0.01 eV (0.6%), and more held layers by 0.07 eV (3.3%), where the percentages are of those energies' mean size.", "method": "Plane-wave PAW DFT in our DFT code. rev-vdW-DF2 made the structures and vibrations, from starts that learned potentials proposed, and r²SCAN+rVV10, optB88-vdW and RPBE are single points on those structures. optB88-vdW is close kin to rev-vdW-DF2, so their agreement shows little. RPBE has no dispersion, so it binds large fragments too weakly, to the slab and to each other. A star marks what is adsorbed. Energies are electronic, with no zero-point energy unless they say so. PET-MAD ran with D3 dispersion. The slab is Ru64, with its lowest 32 atoms held, in a cell of 1.02 nm² by 25 Å, with a dipole correction. Its k-mesh is 2×2 shifted for structures and 3×3 shifted for energies, which are extrapolated from a Gaussian smearing of 0.2 eV. Each energy had a search for lower electronic states. rev-vdW-DF2's also tested for a magnet, and the other methods have spin only where it found one. In a bond or a structure the slab's atoms are marked (s) and the layer's (l), and z is from the slab's highest atom under the layer alone. Atoms count as bonded within 1.22 times the sum of their covalent radii plus 0.1 Å, and hollows of different stacking aren't told apart. Wavenumbers are with the slab held still, so by the reduced mass the stretch of a bond to one of its atoms is too low, by up to about half where that atom is much the lighter. The layer is held still too, so the stretch of a heavy atom's bond to one of its light atoms can be several times too low. The layer's copies are spectators, and whatever the equation names is added to them. Every structure has that same count, which stay whole on the slab but are arranged anew, and its energy is taken against the layer alone, as its own search arranged it, which needn't be the lowest way. What is added can squeeze the spectators into the rest of a small cell, which can cost more than on a wide face at this coverage. Only a metal atom that is added, bare or in a complex, may bond to spectators, and not if one of its ligands is their like. Any other bond to one counts as another species, and so as another step. Whether such a layer would form, or last at a process's temperature, isn't tested here. Each reactant and product is at its lowest found, in a cell of its own with the whole layer.", "the_layer_alone_in_rev-vdW-DF2": {"copies_by_their_bonds": {"C to 3 Ru; H to 1 Ru": 2, "C to 2 Ru": 1, "C to 3 Ru; H to 1 Ru (×2)": 1, "C to 1 Ru": 1}}, "search": "The learned potential PET-MAD began 18 scans and 40 guesses with the bonds half made, tried tops in 64 further arrangements of the spectators, and refined the lowest. DFT tried 3 of its lowest paths, and a lower one may exist. Moves between sites, of the spectators too, are taken to be faster than the step.", "known_errors": ["Against 15 barriers of small molecules on Ru, Rh, Ir and NiAl, derived from measurements (three are those of functionals that match molecular beams, one of them RPBE), the mean absolute error was 0.41 eV (46% of the mean size) in rev-vdW-DF2, 0.50 (55%) in r²SCAN+rVV10, 0.35 (39%) in optB88-vdW and 0.16 (18%) in RPBE. On average rev-vdW-DF2 put the 7 from the gas 0.56 eV (77%) too low, the 5 splittings on the surface 0.29 eV (31%) too low and the 3 recombinations 0.28 eV (22%) too high. In rev-vdW-DF2, 29 differences between them of over 0.2 eV (0.87 on average) were 58% off, and 86% had the right sign. So rev-vdW-DF2 missed our pass mark (0.2 eV and 25%, with differences under 50% off and 85% right in sign). RPBE met it. Trends between faces are barely tested. No measured case had a halogen, a precursor or a large ligand, or was on Mo or a silicide.", "That check is of clean faces. Among spectators only two values were checked, water's binding among O on Ru and CO's barrier to burning among O on Rh (with 0.44 of a layer, against the measured 0.5), and the mean absolute error was 0.18 eV (20% of the mean size) in rev-vdW-DF2, 0.33 (37%) in r²SCAN+rVV10, 0.18 (21%) in optB88-vdW and 0.27 (30%) in RPBE. These are too few for a pass.", "A lower arrangement may exist. A fragment that is no step's reactant has seldom had such a start.", "Of 161 random states and tops on covered faces, a search twice as long from another seed found one lower by over 0.1 eV for 29 (18%), by 1.12 eV at most, and only a higher one for 25. It found one for 1 of the 2 that had none.", "In 14 random cases with no spin in the narrower cells, VASP's r²SCAN+rVV10 gave the saddles' heights over their two ends within 0.008 eV of this program's on average (1.0% of their mean size), and 0.04 eV at worst."], "outcome": "The top is a saddle that was converged on DFT's forces, with a negative curvature along its mode. DFT relaxations from its two sides gave the structures before and after it. Those could stop at 0.05 eV/Å, so either may be a shelf and no true minimum.", "top_above_the_reactants_eV": {"covered": {"rev-vdW-DF2": 0.3, "r²SCAN+rVV10": 0.25, "optB88-vdW": 0.24, "RPBE": 0.71, "range": "0.47 eV, 125% of their mean size (0.06 eV without RPBE)"}, "clean": {"rev-vdW-DF2": 0.26, "r²SCAN+rVV10": 0.23, "optB88-vdW": 0.25, "RPBE": 0.57}}, "top_above_the_free_molecule_eV": {"covered": {"rev-vdW-DF2": -0.39, "r²SCAN+rVV10": -0.63, "optB88-vdW": -0.49, "RPBE": 1.04, "range": "1.67 eV, 262% of their mean size (0.24 eV without RPBE)", "signs": "differ, but only by RPBE's"}, "clean": {"rev-vdW-DF2": -0.58, "r²SCAN+rVV10": -0.79, "optB88-vdW": -0.61, "RPBE": 0.38}}, "top_above_the_products_eV": {"covered": {"rev-vdW-DF2": 0.61, "r²SCAN+rVV10": 0.66, "optB88-vdW": 0.59, "RPBE": 0.71, "range": "0.12 eV, 19% of their mean size (0.07 eV without RPBE)"}, "clean": {"rev-vdW-DF2": 0.77, "r²SCAN+rVV10": 0.88, "optB88-vdW": 0.71, "RPBE": 0.62}}, "reaction_energy_eV": {"covered": {"rev-vdW-DF2": -0.31, "r²SCAN+rVV10": -0.41, "optB88-vdW": -0.35, "RPBE": 0.01, "range": "0.42 eV, 156% of their mean size (0.10 eV without RPBE)", "signs": "too near zero to tell"}, "clean": {"rev-vdW-DF2": -0.51, "r²SCAN+rVV10": -0.65, "optB88-vdW": -0.46, "RPBE": -0.05}}, "rise_of_the_top_from_the_clean_face_eV": {"rev-vdW-DF2": 0.19, "r²SCAN+rVV10": 0.16, "optB88-vdW": 0.12, "RPBE": 0.66, "range": "0.54 eV, 191% of their mean size (0.07 eV without RPBE)", "signs": "agree"}, "rates": {"about": "By transition-state theory, at kT/h over the highest in free energy of the top and the two sides, with no tunnelling, diffusion or count of equivalent paths. Where two fragments meet, a constant is per site, and is to be multiplied by both coverages. The adsorbate's atoms vibrate harmonically on a rigid slab, with imaginary modes and those under 50 cm⁻¹ raised to that, which understates the entropy of what is loosely bound. They leave out the layer's own vibrations and the entropy of its arrangements.", "°C": [200, 300, 400], "forward": {"rev-vdW-DF2_zero_point_change_to_the_top_eV": -0.03, "rev-vdW-DF2_prefactor_over_the_top_at_300_°C_per_s": "9.0e+11", "log10_rate_constant_per_s": {"rev-vdW-DF2": [9.1, 9.6, 10.0], "r²SCAN+rVV10": [9.6, 10.0, 10.3], "optB88-vdW": [9.6, 10.1, 10.4], "RPBE": [4.6, 6.0, 6.9], "range": [5.0, 4.1, 3.5], "range_without_RPBE": [0.5, 0.5, 0.4]}}, "backward": {"rev-vdW-DF2_zero_point_change_to_the_top_eV": 0.02, "rev-vdW-DF2_prefactor_over_the_top_at_300_°C_per_s": "2.6e+12", "log10_rate_constant_per_s": {"rev-vdW-DF2": [5.7, 6.9, 7.7], "r²SCAN+rVV10": [5.2, 6.4, 7.3], "optB88-vdW": [5.9, 7.0, 7.8], "RPBE": [4.7, 6.0, 7.0], "range": [1.2, 1.0, 0.8], "range_without_RPBE": [0.7, 0.6, 0.5]}}, "from_the_gas": {"about": "Of an ideal gas that is trapped at every collision, and then either leaves or takes this step, on 15 sites a nm². It assumes a free way to where the path begins, which may be a ready hole in the layer, so the real chance may be orders of magnitude lower.", "collisions_per_site_and_s_at_10_Pa": [12000.0, 11000.0, 10000.0], "log10_chance_per_collision_if_the_way_in_is_free": {"rev-vdW-DF2": [-0.7, -1.3, -1.7], "r²SCAN+rVV10": [0.0, -0.1, -0.3], "optB88-vdW": [-0.1, -0.6, -1.1], "RPBE": [-15.9, -13.9, -12.5], "range": [15.9, 13.8, 12.2], "range_without_RPBE": [0.7, 1.2, 1.4]}}}, "in_rev-vdW-DF2": {"apart": {"HCOOH*": "O to 1 Ru", "HCO*": "C to 1 Ru; O to 1 Ru", "OH*": "O to 2 Ru"}, "along_the_path": {"before": {"eV_against_the_top_on_the_structures_mesh": -0.12, "parting_C2–O4_Å": 1.53, "bonded": "O to 1 Ru (×2); C to 1 Ru"}, "top": {"eV_against_the_top_on_the_structures_mesh": 0.0, "parting_C2–O4_Å": 1.92, "bonded": "O to 1 Ru (×2); C to 1 Ru"}, "after": {"eV_against_the_top_on_the_structures_mesh": -0.24, "parting_C2–O4_Å": 3.04, "bonded": "O to 1 Ru (×2); C to 1 Ru"}}, "at_the_top": {"bonds_to_the_slab_Å": {"O1–Ru(s)": [2.1], "C2–Ru(s)": [2.09], "O4–Ru(s)": [2.1]}, "own_bonds_Å": {"O1–C2": 1.29, "C2–H3": 1.11, "O4–H5": 0.98}, "bader_charge_e": -0.81, "bader_charges_e": {"O1": -1.08, "C2": 0.69, "H3": 0.02, "O4": -0.97, "H5": 0.52}, "work_function_eV": {"the_layer_alone": 3.69, "with_it": 3.83}, "wavenumbers_cm-1": "259i 157 187 241 375 390 410 501 645 738 927 1198 1276 2832 3599", "to_the_nearest_spectators_Å": ["H3–H(l) 1.92", "H5–H(l) 2.31", "O1–H(l) 2.36"], "structure_Å": "O1 0.00 0.00 1.95; C2 -0.30 -1.25 1.89; H3 -0.68 -1.69 2.84; O4 1.46 -1.99 2.04; H5 1.36 -2.94 2.26; Ru(s) 0.35 0.40 -0.07; Ru(s) -0.93 -1.92 0.01; Ru(s) 1.73 -2.00 -0.04; H(l) -0.35 -3.53 3.27; H(l) 3.47 -3.51 3.02; H(l) 0.81 2.17 2.43"}}, "notes": ["In RPBE the reactant lies above the free molecule at this structure, so barriers and rates from that state mean little there."], "doubts": ["The barrier to getting through the layer from the gas has no estimate here, and may be what limits this step.", "Some of these results are doubtful; see the notes after them."], "notes_on_the_results": {"doubts": ["In rev-vdW-DF2 2 of 5 starts of HCO* on the clean face didn't stay as they were. The lowest of those became CO* + H*, 1.00 eV below the given state, which may be short-lived."]}, "run_times": ["a search for a fragment's layers with the learned potential PET-MAD (141 atoms): 2,943 s on 16 vCPUs (AMD EPYC).", "anneals by molecular dynamics, and relaxations with a learned potential, and not DFT (99 atoms): 108 s on one shared H100.", "relaxations with a learned potential, and not DFT (99 atoms): 2 s on one shared H100.", "rev-vdW-DF2 relaxation of a slab in our DFT code, 5 runs (99 atoms): 84 to 169 s each on 16 vCPUs (AMD EPYC, Intel Xeon).", "rev-vdW-DF2 single point on a slab in our DFT code, with a search for lower electronic states, 3 runs (99 to 104 atoms): 53 to 298 s each on 16 vCPUs (AMD EPYC, Intel Xeon).", "a search for a fragment's poses with the learned potential PET-MAD (69 atoms): 489 s on 16 vCPUs (AMD EPYC).", "a search for a step's saddles with the learned potential PET-MAD, 2 runs (69 to 104 atoms): 925 to 3,565 s each on 16 vCPUs (AMD EPYC, Intel Xeon).", "a search for a fragment's poses among spectators with the learned potential PET-MAD (104 atoms): 415 s on 16 vCPUs (AMD EPYC).", "rev-vdW-DF2 search for a saddle and its ends in our DFT code, with the learned potential PET-MAD choosing the steps (104 atoms): 798 s on 16 vCPUs (AMD EPYC).", "r²SCAN+rVV10 single point on a slab in our DFT code, with a search for lower electronic states, 2 runs (99 to 104 atoms): 129 to 342 s each on 16 vCPUs (AMD EPYC, Intel Xeon).", "optB88-vdW single point on a slab in our DFT code, with a search for lower electronic states, 2 runs (99 to 104 atoms): 46 to 67 s each on 16 vCPUs (AMD EPYC).", "RPBE single point on a slab in our DFT code, with a search for lower electronic states, 2 runs (99 to 104 atoms): 39 to 110 s each on 16 vCPUs (AMD EPYC, Intel Xeon).", "rev-vdW-DF2 force constants of an adsorbate by finite differences in our DFT code (104 atoms): 608 s on 16 vCPUs (Intel Xeon)."]}